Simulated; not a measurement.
{"formula": "Mg2Ir5SnSi2", "space_group": "P4/mbm", "property": "Mössbauer parameters", "of": {"nucleus": "193Ir"}, "method": {"name": "r²SCAN", "program": "dft", "known_error": "These runs use's own PAW data, which differ from the ground state's."}, "notes": ["Spin–orbit coupling is left out, which can move the gradients at and beside Ir and Sn. In our tests it moved some heavy elements' by next to nothing, and Bi's in Bi₂Se₃ by over half."], "structure": {"cell": {"a": 9.451, "c": 3.461}, "sites": [["Mg", "4g", 0.1722, 0.6722, 0], ["Ir", "2c", 0, 0.5, 0.5], ["Ir", "8j", 0.074, 0.2109, 0.5], ["Sn", "2a", 0, 0, 0], ["Si", "4g", 0.3735, 0.8735, 0]], "relaxed_in": "r²SCAN", "starting_structure": "a calculated one from the Alexandria database"}, "values": {"sites": {"Ir1": {"isomer_shift_mm_per_s": -0.13, "quadrupole_splitting_mm_per_s": 3.03, "Vzz_1e21_V_per_m2": 19.3, "asymmetry": 0.36, "Vzz_axis": "along c"}, "Ir2": {"isomer_shift_mm_per_s": -0.63, "quadrupole_splitting_mm_per_s": 2.99, "Vzz_1e21_V_per_m2": 19.2, "asymmetry": 0.26, "Vzz_axis": "along c"}}, "mean_isomer_shift_mm_per_s": -0.53}, "ground_state": {"method": "r²SCAN", "program": "dft", "energy_above_hull_meV_per_atom": 37, "magnetic_order": "none"}, "notes_on_the_results": {"notes": ["The parameters are for atoms at rest. Velocities are for the γ ray of 73 keV. The splitting has the sign of eQVzz, for the ground level's tabulated quadrupole moment Q of +751 mb (Stone, IAEA, INDC(NDS)-0833, 2021). A site's number counts its element's sites in the structure's order.", "By Löwdin's projections in the DFT code, Ir1's d orbitals hold 8.30 electrons, and dxy + dx²−y² − (dxz + dyz)/2 − dz² is 0.00, with z along the axis of Vzz; Ir2's d orbitals hold 8.30 electrons, and dxy + dx²−y² − (dxz + dyz)/2 − dz² is −0.01, with z along the axis of Vzz. These counts move charge from anions to cations, so they compare only between sites with like neighbours, and to about 0.03 electron. A positive imbalance makes Vzz more positive, but uneven p orbitals, which aren't counted, often outweigh it.", "The isomer shift is against Ir metal, from the density at the nucleus by a straight line that is fitted to the measured shifts of 7 sites. So few sites make the known error itself unsure, and five of them are complex ions, which we calculated in salts of our own choice."]}, "run_times": {"this_property": ["r²SCAN single point with electric field gradients (20 atoms, 600 k-points): 2.4 min on 4 vCPUs (Intel Xeon).", "r²SCAN single point with electric field gradients on a coarser k-mesh as a check (20 atoms, 288 k-points): 87 s on 4 vCPUs (Intel Xeon).", "r²SCAN single point (20 atoms, 288 k-points): 21 s on 16 vCPUs (Intel Xeon).", "Together these used 21 vCPU-minutes."]}}